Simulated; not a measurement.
{"formula": "La5Co4", "space_group": "C2/m", "property": "Bader charges", "method": {"name": "r²SCAN, with Bader's analysis of the density", "program": "our DFT code", "known_error": "In our tests on over 100 crystals, our DFT code's and VASP's mean charges of an element differed by 0.01 e in the median, and by about 0.3 e at most, in perchlorates, where our DFT code's match a calculation with all the electrons."}, "notes": ["Sites are numbered by element in the order of the structure's list, and are given only where an element's atoms differ by 0.05 e or more.", "A Bader charge is not an oxidation state: in a salt it's usually smaller, and in an alloy it also counts how the atoms share the space.", "Our own script averages the atoms' charges, and gives any maximum of the density on a bond between two like atoms of a non-metal or metalloid to those atoms.", "Electrons between the atoms, as in an electride, count as an atom's unless the density has a maximum there.", "The remaining notes are on the crystal's structure and ground state.", "r²SCAN puts the magnetic metals Cr, Fe and Co too low in energy beside many of their compounds, so one that has been made can seem unstable, most of all where that element is among its competing phases.", "r²SCAN can give a metal moments that are too large, or that the real one lacks, and can choose the wrong order."], "caution": "The crystal's structure or ground state is in some doubt; see the notes after the results.", "values": {"mean_charges_e": {"La": 0.93, "Co": -1.16}, "charges_of_unlike_sites_e": {"La1": 0.62, "La2": 1.07, "La3": 0.94, "Co1": -1.02, "Co2": -1.3}, "mean_basin_volumes_Å3": {"La": 27.7, "Co": 22.8}}, "structure": {"cell": {"a": 12.201, "b": 3.973, "c": 10.079, "beta": 110.08}, "sites": [["La", "2a", 0, 0, 0], ["La", "4i", 0.1059, 0, 0.3924], ["La", "4i", 0.225, 0, 0.8227], ["Co", "4i", 0.4272, 0, 0.3927], ["Co", "4i", 0.4521, 0, 0.1824]], "relaxed_in": "r²SCAN", "starting_structure": "a calculated one from the Alexandria database"}, "ground_state": {"method": "r²SCAN", "program": "our DFT code", "energy_above_hull_meV_per_atom": 121, "magnetic_order": "antiferromagnetic"}, "notes_on_the_results": {"notes": ["The remaining notes are on the crystal's structure and ground state.", "The crystal's relaxation moved far from the starting structure.", "In its magnetic order, a distortion strains the crystal by up to 0.7% and shifts atoms by up to 0.04 Å, which is averaged out in the structure that is given."]}, "run_times": {"this_property": ["Our DFT code, r²SCAN single point with Bader charges (18 atoms, 216 k-points, spin-polarised): 2.2 min on 16 vCPUs (AMD EPYC)."]}}